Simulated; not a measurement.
{"formula": "HgGa2Cl8", "space_group": "C2/m", "property": "band gap", "method": {"name": "HSE06, without phonons or spin–orbit coupling, but for the values that name the coupling", "program": "dft"}, "notes": ["The change that spin–orbit coupling makes to the gap is from HSE06 made self-consistent with it.", "Coordinates of k are in the reciprocal axes of the conventional cell.", "The remaining notes are on the crystal's structure and ground state.", "The crystal lies 9 meV per atom above another structure of this formula, one built by analogy with a form of CdGa₂Cl₈, in space group Pc."], "caution": "The crystal's structure or ground state is in some doubt; see the notes after the results.", "structure": {"cell": {"a": 12.915, "b": 7.516, "c": 6.121, "beta": 95.22}, "sites": [["Hg", "2a", 0, 0, 0], ["Ga", "4i", 0.1848, 0, 0.6314], ["Cl", "4i", 0.1799, 0, 0.2716], ["Cl", "4i", 0.3442, 0, 0.7576], ["Cl", "8j", 0.0939, 0.2268, 0.7468]], "relaxed_in": "r²SCAN+rVV10", "starting_structure": "a calculated one from the Open Quantum Materials Database"}, "values": {"band_gap_eV": 4.03, "gap_type": "direct", "valence_top_at": "Γ", "conduction_bottom_at": "Γ", "least_direct_gap_eV": 4.03, "band_gap_with_spin_orbit_eV": 4.0, "least_direct_gap_with_spin_orbit_eV": 4.0}, "ground_state": {"method": "r²SCAN+rVV10", "program": "dft", "energy_above_hull_meV_per_atom": 9, "band_gap_eV": 3.12, "band_gap_with_spin_orbit_eV": 3.11, "magnetic_order": "none"}, "notes_on_the_results": {"notes": ["The valence bands are as high at the zone-boundary point k = (0.5, 0.5, 0), to within 0.01 eV.", "The remaining notes are on the crystal's structure and ground state.", "The crystal's relaxation moved far from the starting structure."], "on_the_method": {"known_error": "In our tests on ten ionic halides to which it gave 4 to 6 eV, HSE06 was 1.1 to 2.6 eV narrower than the measured band gap."}}, "run_times": {"this_property": ["HSE06 single point with band energies, 2 runs (11 atoms): 6 s (18 k-points, bands at 1 k-point) and 51 s (3×3×3 k-mesh, bands at 7 k-points) on 16 vCPUs.", "HSE06+SOC single point with band energies (11 atoms, 18 k-points, bands at 1 k-point): 59 s on 16 vCPUs (AMD EPYC).", "Together these used 31 vCPU-minutes."]}}